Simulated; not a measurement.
{"formula": "Cs2CuAuBr2Cl4", "space_group": "I4/mmm", "property": "Mössbauer parameters", "of": {"nucleus": "197Au"}, "method": {"name": "r²SCAN+rVV10", "program": "dft", "known_error": "Those of linear gold(I) were 11 to 38% too small, and those of square-planar gold(III) up to 1.9 mm/s off, most of all where the measured one is near zero."}, "notes": ["Spin–orbit coupling is left out, which can move the gradients at and beside Au. In our tests it moved some heavy elements' by next to nothing, and Bi's in Bi₂Se₃ by over half.", "The remaining notes are on the crystal's structure and ground state.", "r²SCAN binds monovalent Cu in halides too weakly against divalent Cu and the metal, by 0.3 to 0.5 eV for each Cu atom in our tests against measurement. So it makes the real CuCl, CuBr and CuI unstable, and halides with less Cu too stable.", "r²SCAN+rVV10 puts Cu's and Ag's filled d levels too high, so such a compound's gap is typically 1 to 2 eV too narrow, and can close."], "values": {"sites": {"Au": {"isomer_shift_mm_per_s": null, "quadrupole_splitting_mm_per_s": -0.03, "Vzz_1e21_V_per_m2": -0.33, "asymmetry": 0, "Vzz_axis": "along c"}}}, "structure": {"cell": {"a": 7.201, "c": 11.006}, "sites": [["Cs", "4d", 0, 0.5, 0.25], ["Cu", "2a", 0, 0, 0], ["Au", "2b", 0, 0, 0.5], ["Br", "4e", 0, 0, 0.2089], ["Cl", "8h", 0.2677, 0.2677, 0]], "relaxed_in": "r²SCAN+rVV10", "starting_structure": "a calculated one from the Open Quantum Materials Database"}, "ground_state": {"method": "r²SCAN+rVV10", "program": "dft", "energy_above_hull_meV_per_atom": 30, "magnetic_order": "none"}, "notes_on_the_results": {"notes": ["The parameters are for atoms at rest. Velocities are for the γ ray of 77.3 keV. The splitting has the sign of eQVzz, for the ground level's tabulated quadrupole moment Q of +547 mb (Stone, IAEA, INDC(NDS)-0833, 2021).", "At Au the isomer shift comes out as −0.83 mm/s.", "By Löwdin's projections in the DFT code, Au's d orbitals hold 9.36 electrons, and dxy + dx²−y² − (dxz + dyz)/2 − dz² is −0.48, with z along the axis of Vzz. These counts move charge from anions to cations, so they compare only between sites with like neighbours, and to about 0.03 electron. A positive imbalance makes Vzz more positive, but uneven p orbitals, which aren't counted, often outweigh it.", "The isomer shift is against a source in Pt, from the density at the nucleus by a straight line that is fitted to the measured shifts of 12 sites. It misses those by nearly a fifth of their range, so the shift isn't given as a value."]}, "run_times": {"this_property": ["r²SCAN+rVV10 single point with electric field gradients (10 atoms, 5×5×5 k-mesh): 10 s on 4 vCPUs (Intel Xeon).", "r²SCAN+rVV10 single point (10 atoms, 5×5×5 k-mesh): 32 s on 4 vCPUs (Intel Xeon).", "Together these used 2.8 vCPU-minutes."]}}